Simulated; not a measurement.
{"molecule": "(SiMeCl2)2", "what": "The cross section and rate for the ionisation of 1,1,2,2-tetrachloro-1,2-dimethyldisilane by electrons, with its polarisability, in the gas", "formula": "C2H6Cl4Si2", "smiles": "C[Si](Cl)(Cl)[Si](C)(Cl)Cl", "about": "Each species is calculated as one molecule in vacuum, in its lowest form found. Molecules are chosen to fill series, and some have never been made.", "series": ["The ions of disilanes, in the gas"], "method": {"structure": "The lowest form found of the neutral, a singlet, from starts that the learned potential OrbMol-v2 proposed. It was relaxed in ωB97X-D3(BJ), in PySCF.", "cross_section": "The binary-encounter-Bethe (BEB) model of Kim and Rudd (Phys. Rev. A 50, 3954), a formula with no fitted constant, on the binding and kinetic energies of Hartree–Fock orbitals from PySCF 2.15.1. Those are in def2-TZVP. The level with the largest share (95%) of the orbital that ωB97X-D3(BJ)'s ion lacks is moved to ωB97M-V's vertical ionisation energy, as is any that lies above that, and the others keep Hartree–Fock's energies, which are often too deep. The rates depend strongly on those levels, so they're rougher than the peak. It's the total over all the ions that a collision gives, but leaves out excitation followed by autoionisation. Orbitals of like energies are listed together. Atoms beyond Ne have that basis uncontracted, and SBKJC core potentials, after Huo and Kim (Chem. Phys. Lett. 319, 576). Ionisation from those cores is left out.", "on_G₀W₀'s_levels": "The same sum, on ωB97X-D3(BJ)'s orbitals in that basis, with their binding energies from PySCF's G₀W₀ (density-fitted, by analytic continuation), and with no level moved. Each estimates a band of the photoelectron spectrum, without spin–orbit coupling, though beyond about 20 eV a real band often breaks up into satellites. Levels that DFT puts deeper than 40 eV only keep DFT's energies, and are marked so. A level's make-up is Löwdin's, in the free atoms' orbitals.", "dipole_and_polarisability": "ωB97M-V without its VV10 term, in PySCF, with all electrons in x2c-TZVPPall and diffuse functions. The polarisability is the electronic part alone, from the dipole in small static fields."}, "checks_against_measurements": ["On 13 measured peak cross sections of main-group molecules (etchants, CO2 and halides of Si, Ga, Ge and Sn), BEB on Hartree–Fock's levels is off by a mean of 1.54 Å² (20.6%), and it misses the limits that were set beforehand (20% in values, 50% in their differences, and 85% of those with the right sign). Its mean signed error is -9.8%, and its largest is 3.71 Å². Its differences between related molecules are 38% off, and 10 of the 11 that are clearly not zero have the right sign. On those 13, BEB on G₀W₀'s levels is off by 22.7%, and misses the limits too. On 7 more (alcohols, oxides of nitrogen and C2H2), which are too few to judge, the two are off by 12.5% and 20.6%, or 16.1% and 19.5% with a rough value for SiMe4.", "The rates, and the cross sections away from the peak, aren't checked.", "On 240 measured photoelectron bands up to 20 eV, of 50 small closed-shell molecules with no metal (matched in order), G₀W₀ is off by a mean of 0.24 eV (1.6%) and at most 1.0 eV, which passes the limit of 3% that was set beforehand. On 58 measured first bands of closed shells, many with heavy atoms, G₀W₀ is off by a mean of 0.15 eV (1.3%) and at most 0.5 eV, which passes the limit of 3% that was set beforehand. Radicals' aren't checked.", "On 16 measured polarisabilities (of hydrides, halides, three metallocenes and OsO4), ωB97M-V is off by a mean of 0.31 Å³ (3.6%), which passes the limit of 6% that was set beforehand, as do its trends. Its mean signed error is -2.2%, and its largest is 0.93 Å³. Its differences between related molecules are 11% off, and 23 of the 23 that are clearly not zero have the right sign."], "vertical_ionisation_energy_eV": {"ωB97M-V": 9.8, "PBE0-D3(BJ)": 9.54, "r²SCAN-D4": 9.31, "B2GP-PLYP-D3(BJ)": 9.77, "CCSD(T)": 9.96}, "Hartree–Fock_orbitals_[binding_eV,kinetic_eV,electrons]": [[10.8, 24.2, 2, "moved to the ionisation energy"], [12.6, 25.0, 6], [12.9, 24.6, 4], [13.2, 22.9, 2], [13.5, 22.4, 2], [14.2, 22.8, 2], [14.7, 21.6, 4], [14.8, 24.4, 4], [15.9, 24.3, 4], [16.2, 22.5, 4], [17.9, 19.3, 2], [19.8, 15.2, 2], [26.4, 31.4, 4], [29.8, 14.8, 4], [30.6, 13.1, 4], [305.7, 435.9, 4]], "BEB_cross_section_Å²": {"10 eV": 0.0306, "12 eV": 0.363, "15 eV": 2.16, "20 eV": 7.67, "30 eV": 15.4, "50 eV": 21.7, "70 eV": 22.8, "100 eV": 22.0, "200 eV": 17.0, "500 eV": 9.75, "1000 eV": 5.85}, "its_peak": {"eV": 71, "Å²": 22.8}, "BEB_rate_coefficient_for_Maxwellian_electrons_m³_per_s": {"kT = 2 eV": {"value": 3.4e-16, "with_the_methods'_highest_and_lowest_ionisation_energies": [3.3e-16, 4e-16]}, "kT = 3 eV": {"value": 3.4e-15, "with_the_methods'_highest_and_lowest_ionisation_energies": [3.3e-15, 3.7e-15]}, "kT = 5 eV": {"value": 2.6e-14, "with_the_methods'_highest_and_lowest_ionisation_energies": [2.6e-14, 2.7e-14]}, "kT = 10 eV": {"value": 1.5e-13, "with_the_methods'_highest_and_lowest_ionisation_energies": [1.5e-13, 1.5e-13]}}, "on_G₀W₀'s_levels": {"G₀W₀_levels_[binding_eV,kinetic_eV,electrons,make-up]": [[10.1, 24.9, 2, "48% Cl 3p, 24% Si 3p"], [11.8, 25.3, 6, "89% Cl 3p"], [12.1, 24.9, 4, "84% Cl 3p"], [12.5, 22.8, 4, "96% Cl 3p"], [13.3, 23.3, 2, "44% Cl 3p, 26% C 2p"], [13.7, 21.8, 4, "54% Cl 3p, 22% C 2p"], [13.9, 24.9, 4, "61% Cl 3p"], [15.0, 24.5, 4, "53% C 2p, 30% H 1s"], [15.2, 22.2, 4, "39% C 2p, 23% Cl 3p"], [16.6, 19.3, 2, "49% Cl 3p"], [18.0, 15.7, 2, "32% Si 3s, 26% Cl 3p"], [23.2, 31.9, 4, "50% C 2s, 32% H 1s"], [25.1, 14.9, 4, "86% Cl 3s"], [25.8, 13.0, 4, "76% Cl 3s"], [279.7, 435.5, 4, "99% C 1s", "DFT's"]], "BEB_cross_section_Å²": {"12 eV": 0.331, "15 eV": 3.17, "20 eV": 9.62, "30 eV": 18.3, "50 eV": 24.8, "70 eV": 25.7, "100 eV": 24.5, "200 eV": 18.8, "500 eV": 10.7, "1000 eV": 6.37}, "its_peak": {"eV": 68, "Å²": 25.8}, "BEB_rate_coefficient_for_Maxwellian_electrons_m³_per_s": {"kT = 2 eV": 4.5e-16, "kT = 3 eV": 4.4e-15, "kT = 5 eV": 3.3e-14, "kT = 10 eV": 1.8e-13}, "agreement": "Its first level, at 10.13 eV, is 3% above ωB97M-V's vertical ionisation energy. Its peak is 13% above that on Hartree–Fock's levels, and its rate at kT = 3 eV is 29% above theirs."}, "in_ωB97M-V": {"dipole_moment_D": 0.0, "mean_polarisability_Å³": 19.4}, "atoms_in_ωB97X-D3(BJ)_Å": "C 0.000 0.000 0.000; Si -1.429 0.627 -0.986; Cl -1.146 2.608 -1.451; Cl -1.585 -0.424 -2.745; Si -3.482 0.474 0.066; C -4.911 1.102 -0.920; Cl -3.327 1.526 1.825; Cl -3.766 -1.507 0.531; H 0.085 0.569 0.939; H -0.150 -1.064 0.242; H 0.936 0.108 -0.568; H -4.761 2.165 -1.162; H -4.996 0.533 -1.859; H -5.847 0.993 -0.352", "run_times": ["ωB97X-D3(BJ) relaxations of a neutral species, with its vibrations, and its single points in four functionals and with spin–orbit coupling, and its ions at that structure, its Hartree–Fock orbitals and its dipole in small fields, in PySCF (14 atoms): 812 s on 8 vCPUs (AMD EPYC).", "ωB97X-D3(BJ) single points of a neutral and its cation, with the neutral's Hartree–Fock orbitals and G0W0 levels, in PySCF (14 atoms): 147 s on 8 vCPUs (Intel Xeon)."]}